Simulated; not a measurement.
{"formula": "LaRuZn4", "space_group": "Pmma", "property": "plasma frequency and Fermi velocity", "method": {"name": "r²SCAN", "program": "The DFT code and BoltzTraP2 26.3.1", "known_error": "In our tests on 28 metals, its plasma frequencies missed the measured ones by 13% in the median and were mostly too high, most of all in the magnets Fe and FeSn, at 1.7 and 2.6 times the measured."}, "notes": ["BoltzTraP2 interpolated the bands from 430 irreducible k-points. The sums over the Fermi surface are at 300 K, without spin–orbit coupling. The plasma frequency is Drude's, unscreened. All electrons are taken to have one mean free path λ, which isn't calculated. Correlations that make electrons heavier are left out."], "values": {"plasma_frequency_eV": 3.67, "rms_fermi_velocity_1e5_m_per_s": 4.62, "resistivity_times_mean_free_path_1e-16_ohm_m2": 17.9, "lowest_plasma_frequency_eV": 2.88, "highest_plasma_frequency_eV": 4.01, "resistivity_times_mean_free_path_along_best_axis_1e-16_ohm_m2": 14.7, "resistivity_times_mean_free_path_along_worst_axis_1e-16_ohm_m2": 29.4}, "structure": {"cell": {"a": 7.934, "b": 4.108, "c": 6.731}, "sites": [["La", "2e", 0.25, 0, 0.4077], ["Ru", "2e", 0.25, 0, 0.7748], ["Zn", "2a", 0, 0, 0], ["Zn", "2f", 0.25, 0.5, 0.034], ["Zn", "4j", 0.0479, 0.5, 0.7214]], "relaxed_in": "r²SCAN", "starting_structure": "a calculated one from the Alexandria database"}, "ground_state": {"method": "r²SCAN", "program": "dft", "energy_above_hull_meV_per_atom": 43, "magnetic_order": "none"}, "notes_on_the_results": {"notes": ["The plasma frequency is 4.01 eV along b, 4.00 along c and 2.88 along a, with a root mean square of 3.67. On their own k-mesh, these sums have 0.44 states per eV and atom at the Fermi level.", "The resistivity times λ is 14.7 × 10⁻¹⁶ Ω m² along c, 15.3 along b and 29.4 along a, with a harmonic mean of 17.9."]}, "run_times": {"this_property": ["r²SCAN single point with band energies, 5 runs (12 atoms, 224 k-points): from 11 s (bands at 69 k-points) to 22 s (bands at 320 k-points) on 16 vCPUs (AMD EPYC), summing to 87 s.", "BoltzTraP2, band interpolation and Boltzmann transport, 3 runs (12 atoms, 6 bands): from 4 s (69 irreducible k-points) to 4 s (430 irreducible k-points) on 4 vCPUs (AMD EPYC), summing to 12 s.", "Together these used 24 vCPU-minutes."]}}